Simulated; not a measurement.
{"formula": "GdAl22O34", "space_group": "P-1", "property": "electronic permittivity and Born charges", "method": {"name": "HSE06 perturbation theory, with the ions held, on the structure from r²SCAN, in its magnetic order", "program": "dft", "known_error": "In our tests of HSE06 on 15 magnetic insulators, beside four in which it gave no value or didn't finish, the electronic permittivity was typically 6% from the measured one, and no crystal's mean error was much over 10%, except in two compounds of Eu, whose values were 20 and 51% too high."}, "notes": ["The indices and the reflectance, at normal incidence, hold well below the gap and above the vibrations, and the polarisability is by Clausius and Mossotti's relation. A single permittivity is a mean over directions, and the single index and the reflectance follow from the mean electronic permittivity. The principal indices are listed lowest first, and the birefringence is their spread.", "Tensors have x along a and y in the plane of a and b, and a Born tensor is that of the atom at its site's listed position, with a row for each direction of the field. An element's sites are numbered in the structure's order.", "The structure's stability wasn't tested in HSE06.", "The remaining notes are on the crystal's structure and ground state.", "r²SCAN can choose the wrong magnetic order, or give one to a crystal that really has none."], "caution": "Some of these results are doubtful; see the notes after them.", "values": {"electronic_permittivity": 2.92, "refractive_index": 1.71, "principal_refractive_indices": [1.646, 1.686, 1.792], "birefringence": 0.146, "reflectance_below_the_gap": 0.069, "electronic_polarisability_Å3_per_formula_unit": 56.8, "electronic_permittivity_tensor": [[3.18, 0.1, 0.01], [0.1, 2.87, 0], [0.01, 0, 2.71]], "born_charges_e": [{"site": "Gd", "mean": 2.37, "tensor": [[1.47, -1.12, 0.04], [-0.82, 2.24, 0.03], [0, 0, 3.4]]}, {"site": "Al1", "mean": 2.77, "tensor": [[2.84, -0.04, -0.05], [0.01, 2.71, -0.07], [-0.01, -0.02, 2.75]]}, {"site": "Al2", "mean": 2.8, "tensor": [[2.84, 0.06, 0.04], [0.01, 2.96, 0.06], [0.02, 0.03, 2.6]]}, {"site": "Al3", "mean": 2.77, "tensor": [[2.87, 0, 0.05], [-0.01, 2.88, 0.07], [-0.01, 0.06, 2.56]]}, {"site": "Al4", "mean": 2.82, "tensor": [[3.03, 0.14, -0.18], [0.01, 3.09, -0.17], [0, -0.07, 2.34]]}, {"site": "Al5", "mean": 2.85, "tensor": [[3.03, 0.09, 0.07], [0.02, 3.28, -0.01], [0.15, -0.07, 2.24]]}, {"site": "Al6", "mean": 2.64, "tensor": [[2.77, -0.15, -0.03], [-0.03, 2.65, -0.03], [-0.13, -0.07, 2.51]]}, {"site": "Al7", "mean": 2.76, "tensor": [[2.57, 0, -0.11], [-0.07, 2.64, 0.44], [-0.17, 0.37, 3.08]]}, {"site": "Al8", "mean": 2.75, "tensor": [[2.58, -0.1, -0.04], [0, 2.57, -0.51], [0.12, -0.41, 3.09]]}, {"site": "Al9", "mean": 2.86, "tensor": [[3.05, 0.11, -0.04], [-0.02, 3.28, -0.02], [-0.15, -0.1, 2.25]]}, {"site": "Al10", "mean": 2.84, "tensor": [[3.34, -0.19, 0.06], [0.04, 2.71, -0.05], [0.13, 0.02, 2.48]]}, {"site": "Al11", "mean": 2.85, "tensor": [[3.02, 0.1, 0.19], [0.06, 3.16, 0.3], [0.1, 0.34, 2.36]]}, {"site": "Al12", "mean": 2.79, "tensor": [[2.87, -0.02, 0.04], [0, 2.88, -0.03], [0, -0.06, 2.63]]}, {"site": "O1", "mean": -1.9, "tensor": [[-1.84, 0.11, 0.01], [0.02, -2.11, -0.13], [0.02, -0.1, -1.76]]}, {"site": "O2", "mean": -1.95, "tensor": [[-1.91, -0.02, 0.01], [0, -1.97, 0.04], [0, 0.01, -1.96]]}, {"site": "O3", "mean": -1.83, "tensor": [[-1.92, -0.1, 0.39], [-0.07, -2.05, 0.38], [0.34, 0.33, -1.51]]}, {"site": "O4", "mean": -1.84, "tensor": [[-1.79, 0.11, -0.48], [0.08, -1.87, -0.18], [-0.36, -0.06, -1.85]]}, {"site": "O5", "mean": -1.77, "tensor": [[-1.88, 0.08, 0.52], [0, -1.72, 0.29], [0.17, 0.14, -1.72]]}, {"site": "O6", "mean": -1.85, "tensor": [[-1.88, -0.07, -0.01], [0.01, -2.19, -0.53], [0.02, -0.45, -1.48]]}, {"site": "O7", "mean": -1.91, "tensor": [[-2.06, 0.18, -0.06], [0.18, -1.91, 0.12], [-0.07, 0.1, -1.76]]}, {"site": "O8", "mean": -1.89, "tensor": [[-1.28, 0.49, 0.01], [0.35, -1.59, 0], [-0.03, -0.01, -2.81]]}, {"site": "O9", "mean": -1.93, "tensor": [[-2.12, -0.2, 0.08], [-0.18, -1.99, -0.01], [0.06, -0.03, -1.67]]}, {"site": "O10", "mean": -1.95, "tensor": [[-2.17, -0.16, 0.13], [-0.18, -1.89, 0.13], [0.07, 0.1, -1.78]]}, {"site": "O11", "mean": -1.92, "tensor": [[-2.12, 0.13, -0.15], [0.17, -1.97, 0], [-0.06, -0.01, -1.66]]}, {"site": "O12", "mean": -1.85, "tensor": [[-1.91, 0.23, -0.26], [0.05, -1.76, -0.24], [-0.16, -0.27, -1.86]]}, {"site": "O13", "mean": -1.76, "tensor": [[-1.91, -0.09, -0.05], [-0.01, -2.08, -0.06], [-0.01, -0.05, -1.29]]}, {"site": "O14", "mean": -1.86, "tensor": [[-2.03, -0.02, -0.28], [0.07, -2.04, 0.38], [-0.34, 0.3, -1.5]]}, {"site": "O15", "mean": -1.85, "tensor": [[-2.15, -0.05, 0.17], [-0.07, -1.84, -0.04], [0.34, 0.07, -1.56]]}, {"site": "O16", "mean": -1.93, "tensor": [[-1.9, 0.01, -0.04], [-0.02, -1.82, -0.05], [-0.02, -0.02, -2.07]]}, {"site": "O17", "mean": -1.93, "tensor": [[-1.83, -0.05, -0.01], [0, -2.3, -0.11], [0, -0.06, -1.66]]}]}, "structure": {"cell": {"a": 5.592, "b": 9.711, "c": 11.664, "alpha": 97.9, "beta": 103.56, "gamma": 90.2}, "sites": [["Gd", "1a", 0, 0, 0], ["Al", "1b", 0, 0, 0.5], ["Al", "1h", 0.5, 0.5, 0.5], ["Al", "2i", 0.0243, 0.674, 0.5489], ["Al", "2i", 0.104, 0.2034, 0.718], ["Al", "2i", 0.1444, 0.5485, 0.2837], ["Al", "2i", 0.1543, 0.0509, 0.2946], ["Al", "2i", 0.1704, 0.7231, 0.8505], ["Al", "2i", 0.3298, 0.775, 0.1472], ["Al", "2i", 0.3533, 0.4511, 0.7168], ["Al", "2i", 0.3553, 0.9511, 0.7165], ["Al", "2i", 0.3966, 0.2979, 0.2855], ["Al", "2i", 0.4757, 0.8241, 0.4472], ["O", "2i", 0.0444, 0.8597, 0.5983], ["O", "2i", 0.055, 0.3508, 0.6126], ["O", "2i", 0.1116, 0.7027, 0.2106], ["O", "2i", 0.1121, 0.1963, 0.2076], ["O", "2i", 0.1321, 0.0442, 0.7882], ["O", "2i", 0.1418, 0.5464, 0.7925], ["O", "2i", 0.1878, 0.907, 0.4002], ["O", "2i", 0.2112, 0.7873, 0.9991], ["O", "2i", 0.2156, 0.4037, 0.3992], ["O", "2i", 0.2845, 0.0939, 0.604], ["O", "2i", 0.312, 0.5943, 0.5985], ["O", "2i", 0.3522, 0.9566, 0.2066], ["O", "2i", 0.3621, 0.4527, 0.2158], ["O", "2i", 0.3898, 0.2979, 0.794], ["O", "2i", 0.3891, 0.7967, 0.7874], ["O", "2i", 0.4481, 0.1482, 0.3913], ["O", "2i", 0.4529, 0.6402, 0.3996]], "relaxed_in": "r²SCAN", "starting_structure": "a calculated one from the Materials Project"}, "ground_state": {"method": "r²SCAN", "program": "dft", "energy_above_hull_meV_per_atom": 62, "magnetic_order": "antiferromagnetic"}, "notes_on_the_results": {"notes": ["Where the gap without exact exchange is narrow or closed, as it is here, HSE06's electronic permittivity can be far off.", "The remaining notes are on the crystal's structure and ground state.", "In r²SCAN, a gap as narrow as this crystal's is often half the real one, or less."]}, "run_times": {"this_property": ["HSE06 single point (114 atoms, 8 k-points, spin-polarised): 6.1 min on 16 vCPUs (AMD EPYC).", "HSE06 DFPT permittivity and Born charges with their ground state (114 atoms, 8 k-points, further k-points of its own for the field's response, spin-polarised): 89 min on 32 vCPUs (AMD EPYC).", "Together these used 49 vCPU-hours."]}}